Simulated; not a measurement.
{"formula": "Ba2Ac2Mn4O11", "space_group": "Cmmm", "property": "band gap", "method": {"name": "HSE06, without phonons or spin–orbit coupling, but for the values that name the coupling", "program": "dft", "known_error": "In our tests on 44 magnetic insulators of 3d metals, HSE06 missed the measured gap, mostly an edge of absorption, by 0.7 eV on average, and was usually too wide."}, "notes": ["Whether the gap is direct is judged in the zone of the magnetic cell, which is twice as large as the crystal's primitive cell and folds its bands.", "HSE06 can hold up moments and open a false gap in a compound that is really a metal, as many with one d electron or a mixed valence are.", "That is with the moments along c, and is only an estimate, since a magnet's band edges may be other states in the two methods.", "The remaining notes are on the crystal's structure and ground state.", "r²SCAN+U can choose the wrong magnetic order, or give one to a crystal that really has none."], "values": {"band_gap_eV": 1.5, "gap_type": "indirect", "least_direct_gap_eV": 2.36, "band_gap_with_spin_orbit_eV": 1.5, "sizes_of_the_largest_moments_within_atomic_spheres_μB": {"Mn": 3.3}}, "structure": {"cell": {"a": 8.29, "b": 15.704, "c": 3.909}, "sites": [["Ba", "4e", 0.25, 0.25, 0], ["Mn", "4j", 0, 0.1241, 0.5], ["Mn", "4j", 0, 0.3738, 0.5], ["Ac", "4g", 0.2645, 0, 0], ["O", "2c", 0.5, 0, 0.5], ["O", "4i", 0, 0.0985, 0], ["O", "4i", 0, 0.3803, 0], ["O", "4j", 0, 0.2539, 0.5], ["O", "8q", 0.2289, 0.1114, 0.5]], "relaxed_in": "r²SCAN+U (U = 1.7 eV on Mn)", "starting_structure": "a guess, made by putting other elements into another crystal's structure, and relaxing or resizing it with learned potentials"}, "ground_state": {"method": "r²SCAN+U", "program": "dft", "energy_above_hull_meV_per_atom": 0, "band_gap_eV": 0.24, "band_gap_with_spin_orbit_eV": 0.24, "magnetic_order": "antiferromagnetic"}, "notes_on_the_results": {"notes": ["Spin–orbit coupling doesn't change the gap in r²SCAN+U on this structure, and so is taken not to change HSE06's."]}, "run_times": {"this_property": ["HSE06 single point with band energies, 2 runs (38 atoms, 10 k-points, spin-polarised): 76 s (bands at 2 k-points) and 99 s (bands at 5 k-points) on 32 vCPUs (Intel Xeon)."]}}